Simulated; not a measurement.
{"reaction": "[Cu(C₂H₆O₂)(H₂O)₅]²⁺ + e⁻ ⇌ [Cu(C₂H₆O₂)(H₂O)₂]⁺ + 3 H₂O", "what": "Reduction of Cu(II) with 1 × ethylene glycol, at a net charge of +2, to Cu(I), with no proton", "ligand": {"name": "ethylene glycol", "as_a_neutral_molecule": "C₂H₆O₂", "SMILES_without_its_movable_protons,_and_with_its_donors_numbered": "[O-:1]CC[O-:2]"}, "about": "An equilibrium in water at 25 °C and infinite dilution, of the sort that decides what wet etches, cleans and polishes dissolve and keep in solution. A complex here has one central atom, and is given in its lowest form found, with whatever number of bound waters that has. Ions and ligands are crossed to fill series, so many of these species would really precipitate, polymerise or react further, or form too slowly to be seen, and none of that is considered.", "series": ["Reduction of M(II) with 1 × ethylene glycol, at a net charge of +2, to M(I), with no proton", "Reduction of Cu(II) with 1 × L, at a net charge of +2, to Cu(I), with no proton", "Reduction of Cu(II) with n × ethylene glycol, at a net charge of +2, to Cu(I), with no proton", "Reduction of Cu(II) with 1 × ethylene glycol, at a net charge of q, to Cu(I), with no proton"], "method": {"solvent": "There are two models of the water, both inside a continuum. The fuller one gives each solute 12 explicit outer waters, beyond any that are bound to its centre. The other has no outer waters. The continuum has no hydrogen bonds, and hydrates small or highly charged ions too weakly, so without outer waters a reaction that neutralises charge is often too favourable by many powers of ten.", "structures": "The learned potential OrbMol-v2, with a cheap continuum and corrections from DFT, searched the number of bound waters, the donors, the protons' places, the shape and the conformation. The lowest forms were then relaxed in B3LYP-D4 by PySCF, in C-PCM water with SMD's radii, with def2-SVP on H to F, def2-TZVP on heavier atoms (less the main groups' f functions), and diffuse functions on N, chalcogens and halogens. They were ranked by their free energy in ωB97M-V, the main method, less 8 kJ/mol for each bound water, which is our estimate of its gain from outer waters. The lowest was given outer waters, as were any close second and any likely form with one or two more bound waters, which may last only among outer ones. The lowest of those was then taken, by that method and the potential's vibrations, or by DFT's own where those were in doubt. It's used in every method. The model with no outer waters uses the form from which that cluster was begun, which needn't be its own lowest. Except under its clusters, a species is described below as it is with no outer waters.", "outer_waters": "The learned potential searched about 250 arrangements of the outer waters on that form, and B3LYP-D4 relaxed the whole of the likeliest cluster in which the solute keeps its protons and ligands. Its vibrations are from one-sided differences of DFT's forces, less the potential's estimate of their anharmonic error. A solute X has the chemical potential of X(H₂O)₁₂, less that of (H₂O)₁₂ at a twelfth of the liquid's concentration. One minimum so stands for the liquid's many arrangements. Bound waters may come off as it relaxes, which leaves more than 12 outer ones, and those further ones are subtracted at water's own chemical potential. The solute's conformation isn't searched again among the waters, so it may keep an inner hydrogen bond that they would really open. A free ligand, or an ion with only water's ligands, usually has the mean of two or three independent searches. Any CCSD(T) value with outer waters is ωB97M-V's, plus what CCSD(T) changes in the reaction without them, in which each proton is for this counted as H₃O⁺ less H₂O. There is none if a species has another form among the waters.", "free_energies": "All methods share the terms for nuclear motion: a rigid rotor with B3LYP-D4's unscaled harmonic vibrations, from differences of its forces, with Grimme's free-rotor entropy for modes under about 100 cm⁻¹. Small imaginary wavenumbers, which waters' nearly free turns often give, count as real. The terms include the spin's multiplicity and the symmetry number, which for a complex and its clusters is that of its donors on the nearest ideal polyhedron, halved if it's chiral and its ligand isn't. A linear complex has the whole molecule's, if that is larger. Other forms, conformers and orbital degeneracy aren't counted. Solutes are at 1 mol/L, and water is the pure liquid.", "energies": "Final energies are single points by PySCF, in the def2-TZVPD basis with density fitting, in SMD's continuum of water at 25 °C, with SMD18's radii for Br and I and at least 2 Å for each metal. Elements past Kr have def2's scalar-relativistic core potentials, and there is no other relativity, no spin–orbit coupling and no counterpoise correction. The second continuum is C-PCM, with 1.2 times the van der Waals radii (1.32 Å for H, and at least 2.4 Å for metals) and no surface tensions. The values in a vacuum are on the same structures. There most ions with two or more negative charges don't bind their last electrons, which only the basis holds in. Open shells are unrestricted. Several fillings of the centre's open shell were tried where its levels lie close.", "water": "With outer waters, a water molecule's chemical potential is the step from (H₂O)₁₂ to (H₂O)₁₃, by the means of about 16 searches of each. Without them, it's that of one molecule in the continuum, at 55.34 mol/L.", "protons": "With outer waters, the proton's chemical potential is calculated, as the step from (H₂O)₁₂ to H⁺(H₂O)₁₂. Without them it isn't calculated: its hydration free energy is −1112.5 kJ/mol, which Tissandier and colleagues derived from measurements (as given by Kelly, Cramer and Truhlar, J. Phys. Chem. B 111, 408).", "electrons": "The electron is at the standard hydrogen electrode, with H₂ gas at 1 bar calculated in the same method.", "properties": "Charges, spins and Wiberg's bond orders are of ωB97M-V's orbitals in SMD, in intrinsic atomic orbitals that are built on the free atoms' Hartree–Fock orbitals. The frontier levels are that calculation's too, where the lowest empty one is often a diffuse state, and the dipole is about the centre of mass.", "tests": "Of 464 species that were searched again with twice the starts, 13 came out over 14 kJ/mol lower with outer waters, which is 2.5 powers of ten in a constant, and 13 as much higher. The largest fall was 25 kJ/mol. Of 925 searches of outer waters on ions that had several, 1 ended over 25 kJ/mol above their middle one, or the lower of two. Such a stray is left out, but wouldn't be noticed in a complex with a ligand, which nearly always has only one. In 189 reactions with no outer waters, ωB97M-V/def2-QZVPPD was 2.9 kJ/mol from the main method on average (4.2% of their free energies' mean size). In 189 reactions with no outer waters, ωB97M-V by Psi4 was 0.9 kJ/mol from the main method on average (1.3% of their free energies' mean size).", "runs": "The runs below include those on rival forms, whose warnings needn't apply to the forms that are used."}, "doubts": ["Some of these results are doubtful; see the notes after them."], "results": [{"model": "with 12 outer waters", "equation": "[Cu(C₂H₆O₂)(H₂O)₅]²⁺ + e⁻ ⇌ [Cu(C₂H₆O₂)(H₂O)₂]⁺ + 3 H₂O", "known_error": "Against 76 potentials that were measured, or follow from measured constants, ωB97M-V's values with 12 outer waters were 0.20 V off on average (34% of their mean size), with a mean error of +0.12. The other methods' average misses were: PBE0-D3(BJ) 0.19, r²SCAN-D4 0.31, CCSD(T) 0.08 (on 12). Between like-charged cases that differ only in the ion or the ligand, the 104 changes were off by 35% of their measured mean size, and 96% of the 83 of 0.2 V or more had the right sign. Within one oxidation state, the 46 changes were off by 14% of their measured mean size, and 100% of the 35 of 0.2 V or more had the right sign. The check of ωB97M-V, whose marks were 0.3 V, 50% and 85%, was passed. For the 13 with this case's charges, the mean error was +0.08, with a standard deviation of 0.17. For the 12 with this ion, the mean error was −0.09, with a standard deviation of 0.09. Too few have this ligand to give an error for those.", "scatter": "Independent searches of one solute's outer waters scatter by about 6 kJ/mol, which here is a standard deviation of about 0.08 in the value.", "standard potential against the hydrogen electrode, in V": {"ωB97M-V": 0.23, "PBE0-D3(BJ)": 0.4, "r²SCAN-D4": 0.13}, "agreement": "The 3 methods agree in sign, and span 0.27, or 117% of ωB97M-V's value. They share the structures and the model of the water, whose errors aren't in that spread."}, {"model": "with no outer waters", "equation": "[Cu(C₂H₆O₂)(H₂O)₅]²⁺ + e⁻ ⇌ [Cu(C₂H₆O₂)(H₂O)₂]⁺ + 3 H₂O", "known_error": "Against 76 potentials that were measured, or follow from measured constants, ωB97M-V's values with no outer waters were 0.47 V off on average (83% of their mean size), with a mean error of +0.43. The other methods' average misses were: PBE0-D3(BJ) 0.36, r²SCAN-D4 0.27, LC-ωPBE-D3(BJ) 0.44, CCSD(T) 0.29 (on 12). Between like-charged cases that differ only in the ion or the ligand, the 104 changes were off by 29% of their measured mean size, and 99% of the 83 of 0.2 V or more had the right sign. Within one oxidation state, the 46 changes were off by 18% of their measured mean size, and 100% of the 35 of 0.2 V or more had the right sign. The check of ωB97M-V, whose marks were 0.3 V, 50% and 85%, was missed. For the 13 with this case's charges, the mean error was +0.54, with a standard deviation of 0.17. For the 12 with this ion, the mean error was +0.38, with a standard deviation of 0.18. Too few have this ligand to give an error for those.", "standard potential against the hydrogen electrode, in V": {"ωB97M-V": 0.67, "PBE0-D3(BJ)": 0.49, "r²SCAN-D4": 0.26, "LC-ωPBE-D3(BJ)": 0.77}, "agreement": "The 4 methods agree in sign, and span 0.51, or 76% of ωB97M-V's value. They share the structures and the model of the water, whose errors aren't in that spread.", "in_another_continuum": {"ωB97M-V in C-PCM": 0.81}}], "free_energy's_parts_kJ_per_mol, with H₂ as the reductant": {"ωB97M-V energy in a vacuum": 673.6, "ωB97M-V SMD solvation": 489.8, "the protons' cited hydration": -1112.5, "B3LYP-D4 nuclear motion, with spin and symmetry": -115.1, "total with no outer waters": -64.3, "ωB97M-V change to the model with outer waters": 42.3, "total with 12 outer waters": -21.9}, "species": [{"species": "[Cu(C₂H₆O₂)(H₂O)₅]²⁺", "spin": "doublet", "spins_tried": ["doublet"], "ωB97M-V_⟨S²⟩": 0.751, "coordination_number": 6, "shape": "octahedral", "opposite_each_other": ["H₂O and H₂O", "H₂O and H₂O", "H₂O and alcohol OH of C₂H₆O₂"], "bonds_to_the_centre": [{"donor": "alcohol OH of C₂H₆O₂", "B3LYP-D4_lengths_Å": [2.354], "ωB97M-V_bond_orders": [0.07]}, {"donor": "H₂O", "B3LYP-D4_lengths_Å": [2.019, 2.025, 2.025, 2.028, 2.296], "ωB97M-V_bond_orders": [0.19, 0.18, 0.19, 0.17, 0.07]}], "ωB97M-V_charges_e": {"Cu": 1.47, "C₂H₆O₂": 0.18, "H₂O, on average": 0.07}, "ωB97M-V_spin_on_the_centre": 0.8, "the_ligands'_movable_protons_are_on": {"alcohol O, bound to the centre": 1, "alcohol O": 1}, "most_positive_proton": {"on": "O", "ωB97M-V_charge_e": 0.442, "B3LYP-D4_bond_length_Å": 0.973}, "ωB97M-V_levels_eV": {"highest filled": -10.742, "lowest empty": -1.034}, "ωB97M-V_dipole_D": 2.62, "ωB97M-V_SMD_solvation_energy_kJ_per_mol": -847.0, "B3LYP-D4_zero_point_energy_kJ_per_mol": 556.4, "symmetry_number": 4, "searched": {"relaxations by the learned potential": 176, "constitutions ranked by DFT": 7, "forms that DFT began to relax": 9}, "other_forms": [{"form": "[Cu(C₂H₆O₂)(H₂O)₄]²⁺", "spin": "doublet", "shape": "square pyramidal", "donors": {"alcohol OH of C₂H₆O₂": 1, "H₂O": 4}, "the_ligands'_movable_protons_are_on": {"alcohol O, bound to the centre": 1, "alcohol O": 1}, "free_energy_above_it_with_no_outer_waters_kJ_per_mol": {"ωB97M-V": 12.9, "PBE0-D3(BJ)": 10.2, "r²SCAN-D4": 13.1, "LC-ωPBE-D3(BJ)": 6.9}}], "B3LYP-D4_harmonic_wavenumbers_cm⁻¹": "12i 58 67 71 85 104 108 116 133 142 145 162 167 176 178 209 222 225 264 304 341 355 366 373 388 393 406 424 434 504 521 534 652 660 670 693 851 864 879 940 1038 1058 1086 1196 1214 1301 1363 1391 1440 1448 1458 1575 1577 1578 1601 1608 3040 3058 3106 3128 3320 3431 3732 3734 3763 3769 3776 3782 3789 3805 3808 3841", "B3LYP-D4_atoms_Å": "Cu 0.000 0.000 0.000; O -1.651 0.626 -1.556; C -2.773 -0.179 -1.938; C -3.829 -0.292 -0.858; O -3.273 -0.923 0.312; H -2.367 -1.170 -2.183; H -3.246 0.236 -2.843; H -4.664 -0.897 -1.245; H -4.212 0.706 -0.586; O -0.732 -1.887 0.080; O 0.741 1.888 -0.027; O -1.311 0.566 1.428; O 1.221 -0.444 -1.553; O 1.665 -0.606 1.460; H -1.938 1.544 -1.431; H -3.987 -1.236 0.889; H -0.538 -2.400 -0.722; H -1.716 -1.827 0.137; H 0.104 2.554 0.281; H 1.024 2.181 -0.910; H -1.063 0.250 2.313; H -2.162 0.108 1.200; H 0.730 -0.585 -2.380; H 1.750 -1.250 -1.420; H 1.998 0.122 2.007; H 1.404 -1.294 2.092", "its_clusters_with_outer_waters": [{"hydrogen_bonds_given_to_the_outer_waters": 10, "hydrogen_bonds_taken_from_them": 4, "ωB97M-V_charge_on_them_e": 0.52, "B3LYP-D4_bonds_to_the_centre_Å": {"alcohol OH of C₂H₆O₂": [2.383], "H₂O": [2.005, 2.023, 2.027, 2.028, 2.464]}, "ωB97M-V_chemical_potential_less_that_with_no_outer_waters_kJ_per_mol": -17.3}], "the_first_cluster's_B3LYP-D4_atoms_Å": "Cu 0.000 0.000 0.000; O -1.654 1.102 -1.316; C -2.903 0.574 -1.751; C -3.885 0.332 -0.622; O -3.356 -0.616 0.311; H -2.681 -0.372 -2.268; H -3.376 1.256 -2.478; H -4.826 -0.049 -1.052; H -4.104 1.281 -0.101; O -0.932 -1.769 -0.331; O 0.755 1.849 0.325; O -1.169 0.094 1.626; O 1.174 -0.256 -1.634; O 1.706 -0.978 1.484; H -1.781 1.962 -0.853; H -4.089 -0.993 0.860; H -0.815 -2.060 -1.270; H -1.894 -1.595 -0.198; H -0.015 2.494 0.347; H 1.320 2.132 -0.445; H -1.044 0.786 2.334; H -2.113 0.028 1.332; H 0.711 -0.853 -2.274; H 1.984 -0.772 -1.364; H 1.981 -0.200 2.016; H 1.174 -1.531 2.094; O 3.098 -1.825 -0.639; H 2.743 -1.612 0.262; H 4.043 -1.611 -0.625; O -1.417 3.350 0.222; H -1.327 4.259 -0.150; H -1.842 3.439 1.112; O -1.161 5.868 -0.865; H -0.287 6.258 -0.705; H -1.243 5.848 -1.832; O -0.102 -2.315 -2.828; H -0.539 -2.511 -3.669; H 0.622 -2.986 -2.702; O 2.016 -3.862 -2.183; H 2.451 -3.222 -1.572; H 1.801 -4.632 -1.634; O 1.986 1.520 2.722; H 1.663 1.820 1.839; H 2.769 2.053 2.924; O -2.418 3.482 2.757; H -3.301 3.097 2.857; H -1.806 2.840 3.189; O 2.230 2.304 -1.874; H 1.916 1.416 -2.145; H 1.825 2.922 -2.501; O -5.382 -1.631 1.789; H -5.363 -1.329 2.711; H -5.357 -2.599 1.849; O -0.598 1.658 3.705; H 0.366 1.723 3.514; H -0.683 0.961 4.401; O -0.301 -2.040 3.148; H -0.717 -2.904 3.004; H -0.781 -1.408 2.565; O -0.707 -0.491 5.417; H -0.601 -1.163 4.703; H -1.571 -0.679 5.816"}, {"species": "[Cu(C₂H₆O₂)(H₂O)₂]⁺", "spin": "singlet", "coordination_number": 3, "shape": "distorted T-shaped", "opposite_each_other": ["H₂O and H₂O"], "bonds_to_the_centre": [{"donor": "alcohol OH of C₂H₆O₂", "B3LYP-D4_lengths_Å": [2.257], "ωB97M-V_bond_orders": [0.07]}, {"donor": "H₂O", "B3LYP-D4_lengths_Å": [1.956, 1.967], "ωB97M-V_bond_orders": [0.19, 0.18]}], "ωB97M-V_charges_e": {"Cu": 0.75, "C₂H₆O₂": 0.13, "H₂O, on average": 0.06}, "the_ligands'_movable_protons_are_on": {"alcohol O, bound to the centre": 1, "alcohol O": 1}, "most_positive_proton": {"on": "O", "ωB97M-V_charge_e": 0.442, "B3LYP-D4_bond_length_Å": 0.972}, "ωB97M-V_levels_eV": {"highest filled": -8.88, "lowest empty": 0.485}, "ωB97M-V_dipole_D": 5.9, "ωB97M-V_SMD_solvation_energy_kJ_per_mol": -264.8, "B3LYP-D4_zero_point_energy_kJ_per_mol": 357.0, "symmetry_number": 2, "searched": {"relaxations by the learned potential": 176, "constitutions ranked by DFT": 9, "forms that DFT began to relax": 9}, "other_forms": [{"form": "[Cu(C₂H₆O₂)(H₂O)₃]⁺", "spin": "singlet", "shape": "tetrahedral", "donors": {"alcohol OH of C₂H₆O₂": 1, "H₂O": 3}, "the_ligands'_movable_protons_are_on": {"alcohol O, bound to the centre": 1, "alcohol O": 1}, "free_energy_above_it_with_no_outer_waters_kJ_per_mol": {"ωB97M-V": 7.7, "PBE0-D3(BJ)": 10.3, "r²SCAN-D4": 7.2, "LC-ωPBE-D3(BJ)": 12.9}}, {"form": "[Cu(C₂H₆O₂)(H₂O)]⁺", "spin": "singlet", "shape": "T-shaped", "donors": {"alcohol OH of C₂H₆O₂": 2, "H₂O": 1}, "the_ligands'_movable_protons_are_on": {"alcohol O, bound to the centre": 2}, "free_energy_above_it_with_no_outer_waters_kJ_per_mol": {"ωB97M-V": -7.0, "PBE0-D3(BJ)": -2.9, "r²SCAN-D4": -1.6, "LC-ωPBE-D3(BJ)": -8.3}}], "B3LYP-D4_harmonic_wavenumbers_cm⁻¹": "24 62 69 99 117 135 158 200 260 266 332 338 346 386 410 454 521 609 633 865 884 905 1034 1060 1093 1172 1249 1292 1365 1390 1440 1445 1462 1580 1627 3029 3056 3085 3125 3182 3746 3769 3791 3800 3815", "B3LYP-D4_atoms_Å": "Cu 0.000 0.000 0.000; O -0.458 1.305 1.784; C -1.631 2.094 2.019; C -2.814 1.296 2.525; O -3.341 0.465 1.482; H -1.406 2.884 2.753; H -1.876 2.572 1.059; H -2.509 0.676 3.386; H -3.591 2.002 2.864; O -1.844 -0.374 -0.532; O 1.963 0.132 0.007; H -0.143 0.936 2.625; H -3.994 -0.148 1.852; H -2.041 -1.294 -0.767; H -2.452 -0.132 0.224; H 2.356 0.334 0.872; H 2.452 -0.636 -0.331", "forms_compared_with_outer_waters": {"about": "Each is from its own search, and as DFT left it. Their free energies are by ωB97M-V and the learned potential's vibrations, and are unsure by about 10 kJ/mol. ", "forms": [{"form": "[Cu(C₂H₆O₂)(H₂O)₂]⁺", "spin": "singlet", "shape": "T-shaped", "donors": {"alcohol OH of C₂H₆O₂": 1, "H₂O": 2}, "the_ligands'_movable_protons_are_on": {"alcohol O, bound to the centre": 1, "alcohol O": 1}, "free_energy_kJ_per_mol": 0}, {"form": "[Cu(C₂H₆O₂)(H₂O)₃]⁺", "spin": "singlet", "shape": "tetrahedral", "donors": {"alcohol OH of C₂H₆O₂": 1, "H₂O": 3}, "the_ligands'_movable_protons_are_on": {"alcohol O, bound to the centre": 1, "alcohol O": 1}, "free_energy_kJ_per_mol": 2}]}, "its_clusters_with_outer_waters": [{"hydrogen_bonds_given_to_the_outer_waters": 5, "hydrogen_bonds_taken_from_them": 2, "ωB97M-V_charge_on_them_e": 0.3, "B3LYP-D4_bonds_to_the_centre_Å": {"alcohol OH of C₂H₆O₂": [2.328], "H₂O": [1.944, 1.963]}, "ωB97M-V_chemical_potential_less_that_with_no_outer_waters_kJ_per_mol": -9.1}], "the_first_cluster's_B3LYP-D4_atoms_Å": "Cu 0.000 0.000 0.000; O -0.358 1.939 1.237; C -1.479 2.812 1.077; C -2.764 2.256 1.668; O -3.143 1.004 1.090; H -1.273 3.786 1.554; H -1.595 2.979 -0.005; H -2.661 2.133 2.759; H -3.572 2.980 1.482; O -1.688 0.111 -0.995; O 1.680 -0.715 0.667; H -0.309 1.583 2.165; H -2.776 0.267 1.655; H -2.039 -0.803 -1.162; H -2.324 0.513 -0.348; H 2.064 -0.233 1.444; H 1.547 -1.661 0.952; O -2.087 -0.867 2.659; H -1.216 -0.479 2.910; H -1.906 -1.714 2.185; O 1.136 -3.257 1.301; H 0.148 -3.269 1.280; H 1.372 -3.489 2.213; O -2.669 -2.396 -1.191; H -2.495 -2.921 -1.987; H -3.661 -2.317 -1.120; O 2.655 0.756 2.734; H 3.561 0.627 3.055; H 2.637 1.637 2.280; O -1.266 1.391 5.804; H -2.046 0.819 5.618; H -0.882 1.054 6.644; O -1.612 -3.148 1.202; H -2.062 -3.950 1.509; H -1.992 -2.953 0.307; O -3.403 -0.210 4.981; H -3.578 -0.978 5.545; H -2.998 -0.579 4.160; O -5.317 -2.049 -0.931; H -5.458 -1.157 -0.517; H -5.724 -2.680 -0.318; O 2.145 3.037 1.345; H 1.224 2.713 1.189; H 2.562 3.049 0.470; O 0.008 0.643 3.538; H -0.312 0.957 4.423; H 0.987 0.624 3.536; O -5.638 0.420 0.193; H -4.748 0.689 0.535; H -5.860 1.083 -0.479; O -0.074 0.535 8.188; H -0.694 0.140 8.821; H 0.589 -0.157 8.036"}], "notes_on_the_results": {"doubts": ["[Cu(C₂H₆O₂)(H₂O)₅]²⁺: Other clusters with outer waters were dropped as DFT relaxed them (in 2 attempts, a ligand came off the centre), so any that lasted may be untypical."]}, "run_times": ["a search by a learned potential (OrbMol-v2, with a cheap continuum), with single points and forces by B3LYP-D4 in C-PCM water in PySCF, 2 runs (23 to 26 atoms): 303 to 461 s each on 8 vCPUs (AMD EPYC, Intel Xeon).", "relaxation of the likeliest forms by B3LYP-D4 in C-PCM water, in PySCF (26 atoms): 810 s on 16 vCPUs (AMD EPYC).", "a search by a learned potential (OrbMol-v2, with a cheap continuum), with single points by B3LYP-D4 in C-PCM water in PySCF (3 atoms): 18 s on 8 vCPUs (AMD EPYC).", "relaxation of the likeliest forms by B3LYP-D4 in C-PCM water, in PySCF (3 atoms): 17 s on 4 vCPUs (AMD EPYC).", "vibrations by B3LYP-D4 in C-PCM water, in PySCF, 3 runs (2 to 14 atoms): 5 to 336 s each on 4 vCPUs (AMD EPYC).", "def2-TZVPD single points in PySCF, in four functionals in SMD water, and in ωB97M-V also in C-PCM and a vacuum, 11 runs (2 to 26 atoms): 5 to 1,559 s each on 4 vCPUs (AMD EPYC, Intel Xeon).", "vibrations by B3LYP-D4 in C-PCM water, in PySCF, 5 runs (17 to 26 atoms): 166 to 896 s each on 16 vCPUs (AMD EPYC, Intel Xeon).", "relaxation of the likeliest forms by B3LYP-D4 in C-PCM water, in PySCF, 2 runs (23 atoms): 222 to 657 s each on 8 vCPUs (AMD EPYC).", "a search of outer waters by a learned potential (OrbMol-v2, with a cheap continuum), 3 runs (53 to 62 atoms): 998 to 1,089 s each on 32 vCPUs (AMD EPYC).", "relaxation with outer waters by B3LYP-D4 in C-PCM water, in PySCF (62 atoms): 1,195 s on 32 vCPUs (AMD EPYC).", "vibrations with outer waters by B3LYP-D4 in C-PCM water, in PySCF, 7 runs (53 to 62 atoms): 1,521 to 2,256 s each on 32 vCPUs (AMD EPYC).", "def2-TZVPD single points in PySCF, in three functionals in SMD water (62 atoms): 1,475 s on 32 vCPUs (Intel Xeon).", "relaxation with outer waters by B3LYP-D4 in C-PCM water, in PySCF, 2 runs (53 to 56 atoms): 627 to 800 s each on 16 vCPUs (AMD EPYC).", "def2-TZVPD single points in PySCF, in three functionals in SMD water, 2 runs (53 to 56 atoms): 1,289 to 1,336 s each on 16 vCPUs (AMD EPYC, Intel Xeon).", "relaxation by B3LYP-D4 in C-PCM water, in PySCF (2 atoms): 17 s on 4 vCPUs (AMD EPYC)."]}